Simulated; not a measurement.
{"formula": "Mg2Si", "space_group": "Fm-3m", "property": "the electronic and static permittivities, Born charges and optical vibrations at Γ", "method": {"name": "the dielectric response, starting from the crystal as relaxed in r²SCAN+D3", "program": "our DFT code", "run_in": "r²SCAN+D3", "as_run": ["Our DFT code calculated the response to a field and the vibrations at Γ by perturbation theory in r²SCAN+D3, for the relaxed crystal. The k-mesh may be coarse for the vibrations. It wasn't refined further, since a small error in their forces would change the static permittivity by under 4%."], "by_quantity": ["birefringence: r²SCAN+D3, of the electrons alone, at long wavelengths; in size", "refractive index: r²SCAN+D3, of the electrons alone, at long wavelengths"], "in_general": "Perturbation theory gives the electronic permittivity and, except in most magnets, the Born charges. Where it can't take the ground state's functional, another stands in. Harmonic vibrations give the ions' part. Against measurements, r²SCAN's electronic permittivity was typically 5% off (HSE06's 2%), at worst 31% high or 66% low, and the top frequency 3%. Across 120 crystals, r²SCAN's static permittivity was typically 4% off below 20, and 21% above. Our DFT code gives the electrons' response and force constants. A repeat uses VASP. Our own scripts take slopes where runs give only forces or Berry phases, impose symmetry and sum rules, find the modes, and apply Gonze and Lee's formulas."}, "caution": "Some of these results are doubtful; see the notes after them.", "values": {"electronic_permittivity": 12.62, "static_permittivity": 19.1, "refractive_index": 3.552, "birefringence": 0, "lowest_optical_vibration_at_Γ_in_cm⁻¹": 271, "highest_vibration_at_Γ_without_the_longitudinal_shift_in_cm⁻¹": 294, "highest_vibration_at_Γ_with_the_longitudinal_shift_in_cm⁻¹": 362}, "structure": {"cell": {"a": 6.298}, "sites": [["Mg", "8c", 0.25, 0.25, 0.25], ["Si", "4a", 0, 0, 0]], "relaxed_in": "r²SCAN+D3", "starting_structure": "a measured one from the Crystallography Open Database"}, "notes_on_the_results": {"notes": ["Our DFT code calculated the response to a field and the vibrations at Γ by perturbation theory in r²SCAN+D3, for the relaxed crystal. The k-mesh may be coarse for the vibrations. It wasn't refined further, since a small error in their forces would change the static permittivity by under 4%.", "Electronic permittivity ε∞, with the ions held: 12.62. Well below the gap and above the vibrations, the mean gives a refractive index of 3.552.", "Born charges in e, as means over directions: Mg +1.78, Si −3.55.", "Static permittivity, with the ions free and the cell held: 19.1. The ions' part comes from the vibration at 294 cm⁻¹, whose kinetic energy is 63% Si and 37% Mg.", "Optical vibrations at Γ, without the longitudinal shift, in cm⁻¹: 271 (×3), 294* (×3). Those marked * are infrared-active. The lowest one's kinetic energy is 100% Mg, and the highest one's 63% Si and 37% Mg. With the field that a long polar wave brings, the highest frequency in any direction is 362 cm⁻¹."]}, "run_times": {"this_calculation": ["Our DFT code, r²SCAN+D3 DFPT Γ-point phonons, permittivity and Born charges with their ground state (3 atoms, 6×6×6 k-mesh, 8×8×8 k-mesh for the field's response in a reduced basis): 30 s on 4 vCPUs (Intel Xeon)."]}}